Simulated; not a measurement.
{"formula": "Sc4PdAg", "space_group": "F-43m", "property": "electric field gradients and quadrupole couplings", "method": {"name": "r²SCAN", "program": "our DFT code", "known_error": "In our tests on 74 crystals, 83 quadrupole couplings of various elements lay typically 10% from the measured ones, and within 25% four times in five, though small ones can be far off."}, "notes": ["The gradients are for atoms at rest. Vzz is the tensor's principal value of largest size. A coupling is the size of eQVzz/h, for the isotope's tabulated quadrupole moment Q (Stone, IAEA, INDC(NDS)-0833, 2021). A site's number counts its element's sites in the structure's order.", "The gradient at Pd is what is left of large parts that cancel. In our repeats of gradients over 0.3 × 10²¹ V/m² that passed our other checks, our DFT code's and VASP's sizes differed by over a quarter at 3 of 36 sites of Pd and 12 of 55 of Pt."], "caution": "Some of these results are doubtful; see the notes after them.", "structure": {"cell": {"a": 12.62}, "sites": [["Sc", "16e", 0.1148, 0.1148, 0.1148], ["Sc", "24f", 0.3154, 0, 0], ["Sc", "24g", 0.5655, 0.25, 0.25], ["Pd", "16e", 0.9018, 0.9018, 0.9018], ["Ag", "16e", 0.3342, 0.3342, 0.3342]], "relaxed_in": "r²SCAN", "starting_structure": "a calculated one from the Alexandria database"}, "values": {"sites": {"Sc1": {"Vzz_1e21_V_per_m2": -0.67, "asymmetry": 0.0, "Vzz_axis": "along ⟨111⟩", "isotope": "45Sc", "quadrupole_coupling_size_MHz": 3.55, "highest_NQR_line_MHz": 0.761}, "Sc2": {"Vzz_1e21_V_per_m2": -0.69, "asymmetry": 0.06, "Vzz_axis": "along ⟨110⟩ (towards a neighbouring Ag)", "isotope": "45Sc", "quadrupole_coupling_size_MHz": 3.69, "highest_NQR_line_MHz": 0.791}, "Sc3": {"Vzz_1e21_V_per_m2": -3.41, "asymmetry": 0.18, "Vzz_axis": "along ⟨110⟩ (towards a neighbouring Pd)", "isotope": "45Sc", "quadrupole_coupling_size_MHz": 18.2, "highest_NQR_line_MHz": 3.88}, "Pd": {"Vzz_1e21_V_per_m2": 9.27, "asymmetry": 0.0, "isotope": "105Pd", "quadrupole_coupling_size_MHz": 148, "highest_NQR_line_MHz": 44.4}, "Ag": {"Vzz_1e21_V_per_m2": -0.75, "asymmetry": 0.0}}}, "ground_state": {"method": "r²SCAN", "program": "our DFT code", "energy_above_hull_meV_per_atom": 0, "magnetic_order": "none"}, "notes_on_the_results": {"notes": ["At Pd and Ag, a coarser mesh of k-points may change the gradient by up to a quarter, or by 0.04 × 10²¹ V/m² where it is small."]}, "run_times": {"this_property": ["Our DFT code, r²SCAN single point with electric field gradients, 2 runs (24 atoms): 31 s (6×6×6 k-mesh) and 40 s (7×7×7 k-mesh) on 16 vCPUs (Intel Xeon)."]}}